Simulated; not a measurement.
{"formula": "Nb4ZnGeC2", "space_group": "P-6m2", "property": "orbital make-up of the electronic states", "method": {"name": "r²SCAN, with Löwdin's projections of the states", "program": "our DFT code", "known_error": "In our tests on 61 crystals, our DFT code and VASP agreed within 0.05 eV on a centre and 1 point on a share nine times in ten, but another choice of orbitals often changes a share by 10 to 60% of itself, and typically moves a centre by 0.1 eV, or by 0.3 for an early metal's d and 0.7 for a metal's p."}, "notes": ["Our DFT code projects the states on free atoms' orbitals, made orthogonal by Löwdin's method, and our own script averages over energy, so counts and shares are approximate.", "A shell's centre is the mean energy of the middle 80% of its filled states, over all its element's atoms, and its marks are the means around their 10% and 90% points. Its count includes its share of the bonds, so a formally empty shell has one too.", "In our tests against measurement (in arXiv:1505.05245 and arXiv:2007.11150), r²SCAN put the d states of Zn and Cd 1.6 to 3.2 eV too high.", "Energies are from the Fermi level, and states are counted down to −17 eV. A shell may have gaps between its marks, so its centre is a mean and needn't be a level. Weight in a distant band can pull a mark far out, and the centre too.", "Densities of states are of both spins, and are converged to about 5%, except beside narrow peaks and in dips. Those at the Fermi level are averaged over about 0.1 eV, so beside a steep edge they take in its tail.", "The rest of the states lies in shells that aren't named, such as most elements' outer s, or in no orbital, as between the atoms. Most metals' empty p shells aren't projected on, so their neighbours' counts and shares take in part of that weight."], "structure": {"cell": {"a": 3.203, "c": 13.024}, "sites": [["Nb", "2g", 0, 0, 0.3477], ["Nb", "2h", "1/3", "2/3", 0.1666], ["Zn", "1a", 0, 0, 0], ["Ge", "1d", "1/3", "2/3", 0.5], ["C", "2i", "2/3", "1/3", 0.2544]], "relaxed_in": "r²SCAN", "starting_structure": "a calculated one from the Open Quantum Materials Database"}, "values": {"filled_shells": {"Nb 4d": {"electrons_per_atom": 4.2, "centre_eV": -3.1, "lower_mark_eV": null, "upper_mark_eV": -0.6}, "Zn 3d": {"electrons_per_atom": 9.9, "centre_eV": -6.9, "lower_mark_eV": -7.1, "upper_mark_eV": -6.7}, "Ge 4s": {"electrons_per_atom": 1.3, "centre_eV": -9.05, "lower_mark_eV": -10.7, "upper_mark_eV": -5.4}, "Ge 4p": {"electrons_per_atom": 2.8, "centre_eV": -3.29, "lower_mark_eV": -6.7, "upper_mark_eV": -0.9}, "C 2p": {"electrons_per_atom": 3.2, "centre_eV": -4.59, "lower_mark_eV": -5.9, "upper_mark_eV": -3.1}}, "states_at_the_fermi_level_per_eV_per_atom": 0.44, "mean_states_per_eV_per_atom_in_ranges_from_the_fermi_level": {"−1.5 to 0 eV": 0.53, "−0.3 to 0 eV": 0.4, "0 to 0.3 eV": 0.39, "0 to 1.5 eV": 0.45}, "shares_at_the_fermi_level_percent": {"Nb 4d": 81, "Ge 4p": 12, "C 2p": 3, "Zn 3d": 1, "the rest": 4}, "states_at_the_fermi_level_per_eV_per_atom_of_its_element": {"Nb 4d": 0.71, "Zn 3d": 0.02, "Ge 4s": 0.006, "Ge 4p": 0.42, "C 2p": 0.046}}, "ground_state": {"method": "r²SCAN", "program": "our DFT code", "energy_above_hull_meV_per_atom": 82, "magnetic_order": "none"}, "notes_on_the_results": {"notes": ["Part of Nb 4d lies far down, among the s bands, which pull its lower mark down to −7.8 eV, so that isn't given as a value.", "Within 1.5 eV of the Fermi level the density of states, per eV and atom and averaged over about 0.1 eV, is highest (0.80) at −1.25 eV. It stays above half of that from −1.63 to −0.83 eV. Within 1.5 eV of the Fermi level it is lowest (0.31) at −0.75 eV."]}, "run_times": {"this_property": ["Our DFT code, r²SCAN single point with density of states (8 atoms, 507 k-points, 2,880-point k-mesh for the density of states): 93 s on 4 vCPUs (AMD EPYC)."]}}